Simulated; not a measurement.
{"formula": "CsRbWS4", "space_group": "P2_1/m", "property": "effective masses", "method": {"name": "r²SCAN+rVV10 without spin–orbit coupling or phonons, as the bare bands' conductivity masses, averaged over each edge's carriers at 300 K", "program": "The DFT code and BoltzTraP2 26.3.1", "known_error": "In our tests against HSE06 with spin–orbit coupling, r²SCAN's mean masses were 8% off for the electrons of 12 semiconductors and 13% off for the holes of nine, which were mostly too light."}, "notes": ["A carrier's mass is the harmonic mean over directions.", "The distance to the next band is the least at one k-point, among the states within 0.1 eV of the edge.", "Values are capped at 50 mₑ. A heavier mass is only rough, and the interpolation's noise can make it far too light.", "Coordinates of k are in the reciprocal axes of the conventional cell.", "The remaining notes are on the crystal's structure and ground state.", "The gap in r²SCAN+rVV10 is typically 20 to 30% too narrow, by our tests."], "caution": "Some of these results are doubtful; see the notes after them.", "values": {"electron_mass_mₑ": 2.4, "electron_masses_by_direction_mₑ": {"along b": 1.1, "at 12° from the normal to the ab plane": 3.6, "at 12° from a": 11}, "electron_density_of_states_mass_mₑ": 4.8, "effective_density_of_conduction_states_at_300_K_per_cm3": 2.6e+20, "conduction_bottom_at": "near k = (0.24, 0, −0.33)", "distance_to_the_next_conduction_band_eV": 0.0, "hole_mass_mₑ": 1.6, "hole_masses_by_direction_mₑ": {"along b": 0.84, "along a": 1.4, "normal to the ab plane": "over 50"}, "hole_density_of_states_mass_mₑ": 3.2, "effective_density_of_valence_states_at_300_K_per_cm3": 1.4e+20, "valence_top_at": "zone-boundary point k = (0.5, 0, 0)", "distance_to_the_next_valence_band_eV": 0.0}, "structure": {"cell": {"a": 6.677, "b": 7.062, "c": 10.007, "beta": 111.05}, "sites": [["Cs", "2e", 0.1163, 0.25, 0.3883], ["Rb", "2e", 0.2972, 0.25, 0.9892], ["W", "2e", 0.6596, 0.25, 0.7727], ["S", "2e", 0.8137, 0.25, 0.0086], ["S", "2e", 0.9044, 0.25, 0.674], ["S", "4f", 0.4567, -0.001, 0.7049]], "relaxed_in": "r²SCAN+rVV10", "starting_structure": "a calculated one from the Alexandria database"}, "ground_state": {"method": "r²SCAN+rVV10", "program": "dft", "energy_above_hull_meV_per_atom": 5, "magnetic_order": "none"}, "notes_on_the_results": {"notes": ["Holes, whose edge lies at the zone-boundary point k = (0.5, 0, 0): 0.84 mₑ along b, 1.41 along a and 71 normal to the ab plane, with a harmonic mean of 1.57. Their density-of-states mass, with all bands and valleys, is 3.20 mₑ. At the edge's own wavevector, the next band lies 0.03 eV lower. Among the states within 0.1 eV of the edge, that vertical distance falls to zero.", "HSE06 puts the conduction bottom at zone-boundary point k = (0.5, 0, −0.5), so the electrons' masses may differ from these."]}, "run_times": {"this_property": ["r²SCAN+rVV10 single point with band energies, 5 runs (14 atoms, 24 k-points): from 5 s (bands at 39 k-points) to 31 s (bands at 320 k-points) on 16 vCPUs, summing to 1.7 min.", "r²SCAN+rVV10 single point with band energies (14 atoms, 24 k-points, bands at 1 k-point): 16 s on 4 vCPUs (Intel Xeon).", "BoltzTraP2, band interpolation and Boltzmann transport (14 atoms, 9 bands, 528 irreducible k-points): 5 s on 4 vCPUs (AMD EPYC).", "Together these used 29 vCPU-minutes."]}}